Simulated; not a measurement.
{"formula": "NdSb2", "space_group": "Cmce", "property": "electron–phonon coupling and superconductivity", "method": {"name": "Harmonic phonons and their coupling to the electrons by linear response in r²SCAN, without spin–orbit coupling, and then the isotropic Eliashberg equations, with an assumed μ* of 0.13, the conventional value (arXiv:cond-mat/9604124), which we take at the phonons' root mean square energy", "program": "our DFT code", "known_error": "In our tests on 39 superconductors it gave 0.3 to 5.5 times the measured transition temperature, and typically 1.3 times, on 20 its λ was typically 1.5 times the value inferred from experiment, and a few metals that hardly superconduct, or don't, got transitions of up to 12 K, but no crystal in those tests has 4f moments."}, "notes": ["The mesh of phonons stands for a supercell 18 Å wide. The electrons' smearing of 0.4 eV, with which the phonons were calculated, can hide a weak charge-density wave. For the sums over the Fermi surface, the phonons and their coupling were interpolated onto a much denser mesh.", "The 4f moments of Nd, which would break the pairs and could remove any transition, are left out.", "A transition temperature of zero means that none was found down to 0.1 K.", "The remaining notes are on the crystal's structure and ground state.", "Nd is calculated as trivalent, with its 4f electrons held in the core, so their moment and levels are left out. Its PAW file is pslibrary's, regenerated with an added f projector that was set by agreement with VASP.", "The ground state's values with spin–orbit coupling are our DFT code's without it, plus the changes that VASP finds in r²SCAN, since our DFT code can't add it with our PAW files that hold 4f electrons in the core."], "structure": {"cell": {"a": 6.242, "b": 6.102, "c": 18.434}, "sites": [["Nd", "8f", 0, 0.1391, 0.1108], ["Sb", "8e", 0.25, 0.3736, 0.25], ["Sb", "8f", 0, 0.1344, 0.4379]], "relaxed_in": "r²SCAN+rVV10", "starting_structure": "a calculated one from the Materials Project"}, "values": {"electron_phonon_coupling_lambda": 0.34, "lambda_by_the_element_that_moves": {"Nd": 0.1, "Sb": 0.24}, "three_lowest_branches_share_of_lambda_percent": 11, "most_strongly_coupled_share_of_the_zone_that_gives_half_of_lambda_percent": 25, "superconducting_temperature_without_4f_moments_K": 0.0, "superconducting_temperature_at_other_mu_star_without_4f_moments_K": {"0.10": 0.14, "0.16": 0}, "superconducting_temperature_anisotropic_without_4f_moments_K": 0.55, "sommerfeld_coefficient_with_phonon_enhancement_mJ_per_K2_per_mol_of_formula_units": 2.6, "states_of_both_spins_at_fermi_level_per_eV_per_atom": 0.28, "plasma_energy_eV": 3.9, "root_mean_square_fermi_speed_1e6_m_per_s": 0.79, "coupling_weighted_logarithmic_mean_phonon_energy_meV": 9.9, "coupling_weighted_root_mean_square_phonon_energy_meV": 11, "lambda_times_mean_square_phonon_energy_meV2": 44, "phonon_energy_below_which_half_of_lambda_lies_meV": 11, "highest_phonon_energy_meV": 22}, "ground_state": {"method": "r²SCAN+rVV10", "program": "our DFT code", "energy_above_hull_meV_per_atom": 2, "magnetic_order_without_4f_moments": "none"}, "notes_on_the_results": {"notes": ["The values aren't for the structure given, but for the one to which it relaxes again in r²SCAN without dispersion forces, where its volume is 1.6% larger.", "The anisotropic transition temperature is from equations that let the gap vary over the Fermi surface, and follow the density of states away from the Fermi level. Its large difference from the isotropic one may rest on the coupling between a few states, which the mesh may not resolve.", "With an eighth of the points on the mesh for the Fermi surface, λ comes out 19% lower. That is usually mostly the coarser mesh's own error, and no error bar. The density of states on the mesh for the Fermi surface is 6% below the converged one, so λ is probably about as much too low. The figure that is given for the states at the Fermi level is the converged one, and not the mesh's. There were 2 runs, in which the phonons' mesh, the k-points and the Fermi surface's mesh stood for supercells of the following widths. At 13, 39 and 105 Å, the softest phonons depended much on their interpolation, and λ was 0.36. The run at 18, 36 and 108 Å gave this result. The phonons were calculated directly at none of the wavevectors that would double the primitive cell, so an instability there could be missed.", "The remaining notes are on the crystal's structure and ground state.", "An estimate puts this formula's other structure higher. It rests on a stored DFT result in VASP's r²SCAN+rVV10, shifted by a fit to the scale of our DFT code's r²SCAN+rVV10. Only the shift depends on a structure that a learned potential relaxed."]}, "run_times": {"this_property": ["Our DFT code, r²SCAN single point, 2 runs (12 atoms): 7 s (24 k-points) and 35 s (256 k-points) on 4 vCPUs (Intel Xeon).", "Our DFT code, r²SCAN relaxation (12 atoms, 96 k-points, 6 steps): 9 s on 16 vCPUs (AMD EPYC).", "Our DFT code, r²SCAN DFPT electron–phonon coupling with its ground state, Boltzmann resistivity and Eliashberg equations, 2 runs (12 atoms): 1.8 h (243 k-points, 9-point q-mesh, 4,608-point fine k- and q-mesh) and 3.5 h (120 k-points, 15-point q-mesh, 3,240-point fine k- and q-mesh) on 60 vCPUs (AMD EPYC).", "Together these used 321 vCPU-hours."]}}